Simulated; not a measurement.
{"formula": "YCu2Al", "space_group": "Fm-3m", "property": "orbital make-up of the electronic states", "method": {"name": "r²SCAN, with Löwdin's projections of the states", "program": "our DFT code", "known_error": "In our tests on 61 crystals, our DFT code and VASP agreed within 0.05 eV on a centre and 1 point on a share nine times in ten, but another choice of orbitals often changes a share by 10 to 60% of itself, and typically moves a centre by 0.1 eV, or by 0.3 for an early metal's d and 0.7 for a metal's p."}, "notes": ["Our DFT code projects the states on free atoms' orbitals, made orthogonal by Löwdin's method, and our own script averages over energy, so counts and shares are approximate.", "A shell's centre is the mean energy of the middle 80% of its filled states, over all its element's atoms, and its marks are the means around their 10% and 90% points. Its count includes its share of the bonds, so a formally empty shell has one too.", "Energies are from the Fermi level, and states are counted down to −12 eV, or −17 for Y 4d and Al 3p. A shell may have gaps between its marks, so its centre is a mean and needn't be a level. Weight in a distant band can pull a mark far out, and the centre too.", "Densities of states are of both spins, and are converged to about 5%, except beside narrow peaks and in dips. Those at the Fermi level are averaged over about 0.1 eV, so beside a steep edge they take in its tail.", "The rest of the states lies in shells that aren't named, such as most elements' outer s, or in no orbital, as between the atoms. Most metals' empty p shells aren't projected on, so their neighbours' counts and shares take in part of that weight.", "The d shell of Y is wide enough to take in part of the neighbours' states, so its weight in the filled states and at the Fermi level can be too high."], "structure": {"cell": {"a": 6.422}, "sites": [["Y", "4a", 0, 0, 0], ["Cu", "8c", 0.25, 0.25, 0.25], ["Al", "4b", 0.5, 0.5, 0.5]], "relaxed_in": "r²SCAN", "starting_structure": "a guess, made by putting other elements into a known structure and scaling its cell"}, "values": {"filled_shells": {"Y 4d": {"electrons_per_atom": 2.6, "centre_eV": -2.36, "lower_mark_eV": -5.2, "upper_mark_eV": -0.3}, "Cu 3d": {"electrons_per_atom": 9.7, "centre_eV": -3.1, "lower_mark_eV": -3.8, "upper_mark_eV": -2.3}, "Al 3p": {"electrons_per_atom": 2.6, "centre_eV": -2.49, "lower_mark_eV": -5.0, "upper_mark_eV": -0.4}}, "states_at_the_fermi_level_per_eV_per_atom": 0.34, "mean_states_per_eV_per_atom_in_ranges_from_the_fermi_level": {"−1.5 to 0 eV": 0.53, "−0.3 to 0 eV": 0.47, "0 to 0.3 eV": 0.27, "0 to 1.5 eV": 0.24}, "shares_at_the_fermi_level_percent": {"Y 4d": 44, "Al 3p": 28, "Cu 3d": 15, "the rest": 13}, "states_at_the_fermi_level_per_eV_per_atom_of_its_element": {"Y 4d": 0.61, "Cu 3d": 0.1, "Al 3p": 0.38}}, "ground_state": {"method": "r²SCAN", "program": "our DFT code", "energy_above_hull_meV_per_atom": 53, "magnetic_order": "none"}, "notes_on_the_results": {"notes": ["Within 1.5 eV of the Fermi level the density of states, per eV and atom and averaged over about 0.1 eV, is highest (0.63) at −0.40 eV. Within 1.5 eV of the Fermi level it is lowest (0.18) at +0.55 eV.", "The remaining notes are on the crystal's structure and ground state.", "Another structure of this formula, one from Alexandria in space group P6_3/mmc, lies 36 meV per atom below the crystal."]}, "run_times": {"this_property": ["Our DFT code, r²SCAN single point with density of states (4 atoms, 10×10×10 k-mesh, 18×18×18 k-mesh for the density of states): 13 s on 4 vCPUs (Intel Xeon)."]}}